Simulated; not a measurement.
{"formula": "MgPtAu2O4", "space_group": "P2/m", "property": "Seebeck coefficient against doping and temperature", "of": {"carriers": "holes"}, "method": {"name": "Boltzmann equation at a constant relaxation time, on r²SCAN's bands with spin–orbit coupling", "program": "The DFT code and BoltzTraP2 26.3.1", "known_error": "In our tests on six undoped semimetals at 300 K, it had the wrong sign in four, and missed the measured coefficients by 9 to 177 μV/K. In later tests with the DFT code on ScAs and WSi₂, whose bands overlap by over 1 eV, it had the right signs, and missed their small coefficients by up to 7 μV/K. In our tests on 18 doped crystals with gaps under 1 eV in r²SCAN, it missed 76 measured coefficients by 24 μV/K in the median, and nine in ten by under 100."}, "notes": ["BoltzTraP2 interpolated the bands from 530 k-points that symmetry leaves distinct, and misses further points near the edges by about 1 meV.", "The undoped values hang on the gap, and the coefficient above all on the assumption that electrons and holes have the same relaxation time.", "Each mass is that of one parabolic band with as many holes and the same conductivity or Seebeck coefficient. Those are of the holes alone, and count the undoped crystal's own among them.", "While one sign of carrier conducts, the coefficient depends on how the relaxation time changes with energy, and not on its length. The second set of values has scattering in proportion to the density of states, which in doped crystals missed measurements by more, nearly always falling short, and sometimes had the wrong sign.", "Doping only moves the Fermi level in the static crystal's bands, which is crude at 10²¹ per cm³. Phonon drag and polarons are left out, and whether the crystal can be so doped or so heated isn't calculated."], "caution": "Some of these results are doubtful; see the notes after them.", "values": {"net_doping_per_cm3": [1e+18, 1e+19, 1e+20, 1e+21], "seebeck_coefficient_microvolt_per_K": {"300 K": [118, 202, 77, 24], "600 K": [38, 80, 132, 62], "900 K": [17, 31, 117, 99]}, "seebeck_coefficient_with_scattering_by_density_of_states_microvolt_per_K": {"300 K": [210, 166, 37, -29], "600 K": [130, 133, 75, -32], "900 K": [96, 97, 85, -15]}, "seebeck_coefficient_by_axis_microvolt_per_K": {"best conducting": {"300 K": [166, 210, 80, 18], "600 K": [87, 121, 139, 43], "900 K": [63, 75, 134, 73]}, "second": {"300 K": [100, 198, 72, 47], "600 K": [6, 63, 127, 115], "900 K": [-6, 17, 136, 164]}, "third": {"300 K": [-90, 149, 68, 15], "600 K": [-135, -114, 81, 35], "900 K": [-154, -155, -80, 53]}}, "conductivity_over_relaxation_time_1e18_per_ohm_m_s": {"300 K": [0.28, 0.74, 6.2, 29], "600 K": [1.9, 2.1, 5.8, 29], "900 K": [4.7, 4.7, 6.4, 27]}, "conductivity_over_relaxation_time_by_axis_1e18_per_ohm_m_s": {"best conducting": {"300 K": [0.52, 1.5, 13, 66], "600 K": [3.5, 3.9, 12, 61], "900 K": [8.7, 8.9, 13, 53]}, "second": {"300 K": [0.23, 0.59, 4.6, 19], "600 K": [1.5, 1.5, 4.2, 22], "900 K": [3.5, 3.5, 4.7, 24]}, "third": {"300 K": [0.1, 0.17, 1.2, 2.8], "600 K": [0.74, 0.7, 1.1, 2.9], "900 K": [1.9, 1.8, 1.6, 2.8]}}, "undoped_seebeck_coefficient_microvolt_per_K": {"300 K": 64, "600 K": 32, "900 K": 15}, "undoped_seebeck_coefficient_with_scattering_by_density_of_states_microvolt_per_K": {"300 K": 199, "600 K": 129, "900 K": 95}, "undoped_seebeck_coefficient_by_axis_microvolt_per_K": {"best conducting": {"300 K": 121, "600 K": 83, "900 K": 61}, "second": {"300 K": 30, "600 K": -2, "900 K": -8}, "third": {"300 K": -125, "600 K": -136, "900 K": -154}}, "undoped_conductivity_over_relaxation_time_1e18_per_ohm_m_s": {"300 K": 0.27, "600 K": 1.9, "900 K": 4.7}, "undoped_conductivity_over_relaxation_time_by_axis_1e18_per_ohm_m_s": {"best conducting": {"300 K": 0.48, "600 K": 3.5, "900 K": 8.6}, "second": {"300 K": 0.22, "600 K": 1.5, "900 K": 3.5}, "third": {"300 K": 0.1, "600 K": 0.75, "900 K": 1.9}}, "undoped_carriers_of_each_sign_per_cm3": {"300 K": 2.5e+18, "600 K": 2e+19, "900 K": 5.9e+19}, "fermi_level_below_the_valence_band_top_eV": {"300 K": [-0.03, 0.01, 0.13, 0.41], "600 K": [-0.01, 0.0, 0.1, 0.38], "900 K": [0.0, 0.01, 0.08, 0.34]}, "conductivity_mass_in_electron_masses": {"300 K": [0.4, 0.4, 0.45, 0.96], "600 K": [0.46, 0.46, 0.5, 0.99], "900 K": [0.58, 0.58, 0.61, 1.1]}, "seebeck_mass_in_electron_masses": {"300 K": [0.55, 0.55, 0.58, 0.81], "600 K": [0.58, 0.58, 0.61, 1.0], "900 K": [0.68, 0.68, 0.71, 1.2]}, "highest_power_factor_over_relaxation_time_1e10_W_per_m_K2_s": {"300 K": 4.2, "600 K": 11, "900 K": 26}, "doping_at_that_power_factor_per_cm3": {"300 K": 4e+19, "600 K": 1e+21, "900 K": 1e+21}, "seebeck_coefficient_at_that_power_factor_microvolt_per_K": {"300 K": 125, "600 K": 62, "900 K": 99}, "with_a_coefficient_of_at_least_100_microvolt_per_K": {"highest_power_factor_over_relaxation_time_1e10_W_per_m_K2_s": {"600 K": 11, "900 K": 26}, "doping_at_that_power_factor_per_cm3": {"600 K": 2e+20, "900 K": 9e+20}, "seebeck_coefficient_at_that_power_factor_microvolt_per_K": {"600 K": 112, "900 K": 100}}, "gap_of_these_bands_eV": 0.11}, "structure": {"cell": {"a": 5.358, "b": 3.121, "c": 6.373, "beta": 106.46}, "sites": [["Mg", "1a", 0, 0, 0], ["Pt", "1e", 0.5, 0.5, 0], ["Au", "1f", 0, 0.5, 0.5], ["Au", "1g", 0.5, 0, 0.5], ["O", "2m", 0.3981, 0, 0.1625], ["O", "2n", 0.115, 0.5, 0.8354]], "relaxed_in": "r²SCAN", "starting_structure": "a calculated one, made by putting other elements into a structure from the Materials Project or the Crystallography Open Database and relaxing it with the learned potential PET-OMat"}, "ground_state": {"method": "r²SCAN", "program": "dft", "energy_above_hull_meV_per_atom": 0, "magnetic_order": "none"}, "notes_on_the_results": {"notes": ["The undoped crystal's own electrons and holes change the coefficient by 10 μV/K or more up to 10¹⁹ per cm³ at 300 K, up to 10¹⁹ at 600 K and up to 10²⁰ at 900 K, and the second set's often at heavier doping and lower temperature too. Those values hang on the gap, and on giving electrons and holes the same relaxation time. r²SCAN usually makes a gap too narrow. HSE06 gives these bands a gap of 0.75 eV.", "The bands have a gap of 0.11 eV, against a gap of 0.10 eV without spin–orbit coupling. A narrow gap or an overlap can change much with the method, and these results with it.", "Within 0.3 eV of their top, the valence bands have maxima at the zone-boundary point k = (0.5, 0.5, −0.5) (one valley). Here k is in the reciprocal axes of the conventional cell. Valleys with a barrier of under 15 meV between them count as one.", "The values without an axis are for grains of all orientations side by side. In so low a symmetry the axes are the conductivity's principal ones, which are found anew at each doping and temperature. It can conduct under 5% as well along the third as it does at best, so the coefficient there is of little use, and a few carriers of the other sign can set it.", "The highest power factor is sought among the dopings of 10¹⁷ to 10²¹ per cm³ that give the coefficient the carriers' own sign, and leave the Fermi level within 0.5 eV of the gap. At 600 and 900 K it is still rising at one of those limits. At 600 and 900 K its coefficient is under 100 μV/K in size, so the carriers' own conduction of heat would leave a poor thermoelectric.", "The remaining notes are on the crystal's structure and ground state.", "In r²SCAN, a gap as narrow as this crystal's is often half the real one, or less."]}, "run_times": {"this_property": ["r²SCAN+SOC single point with band energies, 3 runs (8 atoms, 168 k-points): from 13 s (bands at 109 k-points) to 20 s (bands at 207 k-points) on 16 vCPUs (AMD EPYC), summing to 50 s.", "BoltzTraP2, band interpolation and Boltzmann transport (8 atoms, 4 bands, 530 irreducible k-points): 8 s on 4 vCPUs (AMD EPYC).", "BoltzTraP2, band interpolation and search for valleys (8 atoms, 4 bands, 530 irreducible k-points): 5 s on 4 vCPUs (AMD EPYC).", "Together these used 14 vCPU-minutes."]}}